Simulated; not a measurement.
{"formula": "La3RhIrPtSn3", "space_group": "P-6", "property": "electric field gradients and quadrupole couplings", "method": {"name": "r²SCAN", "program": "dft", "known_error": "These runs use's own PAW data, which differ from the ground state's."}, "notes": ["The gradients are for atoms at rest. Vzz is the tensor's principal value of largest size. A coupling is the size of eQVzz/h, for the isotope's tabulated quadrupole moment Q (Stone, IAEA, INDC(NDS)-0833, 2021).", "Spin–orbit coupling is left out, which can move the gradients at and beside Ir, Pt and Sn. In our tests it moved some heavy elements' by next to nothing, and Bi's in Bi₂Se₃ by over half.", "We haven't compared a gradient at Pt with measurement, so the known error doesn't cover it."], "caution": "Some of these results are doubtful; see the notes after them.", "structure": {"cell": {"a": 7.591, "c": 4.209}, "sites": [["La", "3j", 0.0061, 0.4202, 0], ["Rh", "1a", 0, 0, 0], ["Ir", "1d", "1/3", "2/3", 0.5], ["Pt", "1f", "2/3", "1/3", 0.5], ["Sn", "3k", 0.0031, 0.7577, 0.5]], "relaxed_in": "r²SCAN", "starting_structure": "a calculated one from the Open Quantum Materials Database"}, "values": {"sites": {"La": {"Vzz_1e21_V_per_m2": -8.67, "asymmetry": 0.6, "isotope": "139La", "quadrupole_coupling_size_MHz": 43.2, "highest_NQR_line_MHz": 8.91}, "Rh": {"Vzz_1e21_V_per_m2": 1.57, "asymmetry": 0.0}, "Ir": {"Vzz_1e21_V_per_m2": 46.7, "asymmetry": 0.0, "Vzz_axis": "along c", "isotope": "191Ir", "quadrupole_coupling_size_MHz": 922, "highest_NQR_line_MHz": 461}, "Pt": {"Vzz_1e21_V_per_m2": 43.4, "asymmetry": 0.0}, "Sn": {"Vzz_1e21_V_per_m2": -11.0, "asymmetry": 0.81}}}, "ground_state": {"method": "r²SCAN", "program": "dft", "energy_above_hull_meV_per_atom": 0, "magnetic_order": "none"}, "notes_on_the_results": {"notes": ["By Löwdin's projections in the DFT code, Ir's d orbitals hold 8.15 electrons, and dxy + dx²−y² − (dxz + dyz)/2 − dz² is +0.01, with z along the axis of Vzz. These counts move charge from anions to cations, so they compare only between sites with like neighbours, and to about 0.03 electron. A positive imbalance makes Vzz more positive, but uneven p orbitals, which aren't counted, often outweigh it.", "The gradient at Pt is what is left of large parts that cancel.", "The gradient at Ir is less sure than the known error says.", "At La, Rh, Pt and Sn, a coarser mesh of k-points may change the gradient by up to a quarter, or by 0.04 × 10²¹ V/m² where it is small.", "Where the asymmetry is near 1, Vzz's sign and axis say little."]}, "run_times": {"this_property": ["r²SCAN single point with electric field gradients (9 atoms, 2,420 k-points): 5.6 min on 4 vCPUs (Intel Xeon).", "r²SCAN single point with electric field gradients on a coarser k-mesh as a check (9 atoms, 1,125 k-points): 2.9 min on 4 vCPUs (Intel Xeon).", "r²SCAN single point (9 atoms, 588 k-points): 49 s on 4 vCPUs (AMD EPYC).", "Together these used 37 vCPU-minutes."]}}